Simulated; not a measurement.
{"formula": "Mg2Si", "space_group": "Fm-3m", "property": "the elastic constants, and the bulk, shear and Young's moduli, in a hybrid", "method": {"name": "small strains in a hybrid, starting from the crystal as relaxed in HSEsol", "program": "dft", "run_in": "HSEsol", "as_run": ["The DFT code strained the relaxed crystal in HSEsol. Its stresses are corrected for a coarse k-mesh by runs of r²SCAN."], "in_general": "The crystal is strained slightly along each independent direction, in the hybrid that relaxed it and its own magnetic order. Each cell's atoms are relaxed on a coarse k-mesh, and r²SCAN's change of stress on a fine one corrects for that, except in a magnetic or correlated insulator, or where a strain nearly closes r²SCAN's gap. The moduli are Hill's means at 0 K. The DFT code relaxes the crystal and each strained cell's atoms, and gives the stresses. Our own scripts combine them and fit the constants."}, "notes": ["The DFT code strained the relaxed crystal in HSEsol. Its stresses are corrected for a coarse k-mesh by runs of r²SCAN."], "structure": {"cell": {"a": 6.31}, "sites": [["Mg", "8c", 0.25, 0.25, 0.25], ["Si", "4a", 0, 0, 0]], "relaxed_in": "HSEsol", "starting_structure": "a measured one from the Crystallography Open Database"}, "values": {"bulk_modulus_in_GPa": 59, "shear_modulus_in_GPa": 51, "Young's_modulus_in_GPa": 118}, "notes_on_the_results": {"notes": ["Elastic constants in GPa (atoms relaxed under strains of about 1%): C₁₁ = 128, C₁₂ = 24.5, C₄₄ = 49.9.", "A polycrystal, by Hill's mean: bulk modulus 59.2 GPa, shear modulus 50.7 GPa, Young's modulus 118 GPa, Poisson's ratio 0.17.", "Held at the hybrid's lattice and not its own, and with its atoms relaxed, r²SCAN gives a bulk modulus of 61.3 GPa and a shear modulus of 52.5 GPa."]}, "run_times": {"this_calculation": ["r²SCAN relaxation in a fixed cell for the elastic constants (3 atoms, 17×17×17 k-mesh, 1 step): 5 s on 4 vCPUs (AMD EPYC).", "r²SCAN relaxation in a fixed cell for the elastic constants, 2 runs (3 atoms, 17×17×17 k-mesh, 3 steps): 14 to 15 s each on 16 vCPUs (Intel Xeon).", "HSEsol relaxation in a fixed cell for the elastic constants, 2 runs (3 atoms, 5×5×5 k-mesh, 1 step): 6 to 7 s each on 16 vCPUs.", "r²SCAN single point for the elastic constants, 4 runs (3 atoms): from 1 s (5×5×5 k-mesh) to 11 s (17×17×17 k-mesh) on 4 vCPUs (AMD EPYC), summing to 23 s.", "Together these used 13 vCPU-minutes."]}}